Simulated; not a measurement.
{"formula": "BaW6O18", "space_group": "P6mm", "property": "electric field gradients and quadrupole couplings", "method": {"name": "r²SCAN+U (U = 3 eV on W)", "program": "dft", "known_error": "In our tests on 74 crystals, none a known magnet or with a U, 83 quadrupole couplings lay typically 10% from the measured ones, but small ones can be far off, and in four salts with nearly degenerate d orbitals Fe's Mössbauer splittings were mostly 1.6 to 3 times too large."}, "notes": ["The gradients are for atoms at rest. Vzz is the tensor's principal value of largest size. A coupling is the size of eQVzz/h, for the isotope's tabulated quadrupole moment Q (Stone, IAEA, INDC(NDS)-0833, 2021). A site's number counts its element's sites in the structure's order.", "Spin–orbit coupling is left out, which can move the gradients at and beside W. In our tests it moved some heavy elements' by next to nothing, and Bi's in Bi₂Se₃ by over half.", "We haven't compared a gradient at W1 and W2 with measurement, so the known error doesn't cover it.", "The gradients are those of the magnetic state, whose order, uneven filling of the orbitals or slight distortion can give a site a gradient or an asymmetry that the structure's symmetry forbids. Where it makes a site's atoms differ, the largest is given. An NQR line leaves out the hyperfine field of that order, which would split it.", "The remaining notes are on the crystal's structure and ground state.", "r²SCAN+U can choose the wrong magnetic order, or give one to a crystal that really has none."], "caution": "Some of these results are doubtful; see the notes after them.", "values": {"sites": {"Ba": {"Vzz_1e21_V_per_m2": 9.01, "asymmetry": 0.0, "isotope": "137Ba", "quadrupole_coupling_size_MHz": 51.4, "highest_NQR_line_MHz": 25.7}, "W1": {"Vzz_1e21_V_per_m2": -25.2, "asymmetry": 0.09}, "W2": {"Vzz_1e21_V_per_m2": 8.01, "asymmetry": 0.53}, "O1": {"Vzz_1e21_V_per_m2": 2.59, "asymmetry": 0.15, "Vzz_axis": "along c (towards a neighbouring W)", "isotope": "17O", "quadrupole_coupling_size_MHz": 1.61, "highest_NQR_line_MHz": 0.48}, "O2": {"Vzz_1e21_V_per_m2": 3.03, "asymmetry": 0.35, "Vzz_axis": "along c (towards a neighbouring W)", "isotope": "17O", "quadrupole_coupling_size_MHz": 1.88, "highest_NQR_line_MHz": 0.55}, "O3": {"Vzz_1e21_V_per_m2": -3.64, "asymmetry": 0.86, "Vzz_axis": "at 89° to its shortest bond (to W)", "isotope": "17O", "quadrupole_coupling_size_MHz": 2.25, "highest_NQR_line_MHz": 0.61}, "O4": {"Vzz_1e21_V_per_m2": 2.94, "asymmetry": 0.27, "Vzz_axis": "at right angles to c", "isotope": "17O", "quadrupole_coupling_size_MHz": 1.82, "highest_NQR_line_MHz": 0.539}}}, "structure": {"cell": {"a": 7.391, "c": 7.604}, "sites": [["Ba", "1a", 0, 0, 0.0181], ["W", "3c", 0.5, 0, 0.1784], ["W", "3c", 0.5, 0, 0.6771], ["O", "3c", 0.5, 0, 0.4253], ["O", "3c", 0.5, 0, 0.9281], ["O", "6e", 0.2086, 0.7914, 0.1731], ["O", "6e", 0.2121, 0.7879, 0.6793]], "relaxed_in": "r²SCAN+U (U = 3 eV on W)", "starting_structure": "a calculated one from the Materials Project"}, "ground_state": {"method": "r²SCAN+U", "program": "dft", "energy_above_hull_meV_per_atom": 18, "magnetic_order": "ferromagnetic", "kind_of_order_is_decided_in_this_method": false}, "notes_on_the_results": {"notes": ["By Löwdin's projections, O2's p orbital along the axis of Vzz holds 1.59 electrons, and the two across it 1.67 each on average; O3's p orbital along the axis of Vzz holds 1.70 electrons, and the two across it 1.62 each on average; O4's p orbital along the axis of Vzz holds 1.59 electrons, and the two across it 1.66 each on average. These counts move charge from anions to cations, so they compare only between sites with like neighbours, and to about 0.03 electron. In our tests an imbalance of under 0.2 electron followed the gradient poorly.", "At Ba, W1 and W2, a coarser mesh of k-points may change the gradient by up to a quarter, or by 0.04 × 10²¹ V/m² where it is small.", "Where the asymmetry is near 1, Vzz's sign and axis say little.", "The remaining notes are on the crystal's structure and ground state.", "Another structure of this formula, one from the Materials Project in space group C2/m, lies 17 meV per atom below the crystal.", "The magnetic order is undecided, since the lowest states are too close to rank with confidence.", "The ground state's Fermi level lies about 1.2 eV above a gap of about 1.1 eV, with 2 electrons between them for every 25 atoms.", "The crystal comes out as a metal with its U, which suits insulators: a U favours moments, and an order of charges or orbitals that would open a gap can be missed."]}, "run_times": {"this_property": ["r²SCAN+U single point with electric field gradients, 2 runs (25 atoms, spin-polarised): 1.8 min (6×6×6 k-mesh) and 1.9 min (7×7×7 k-mesh) on 16 vCPUs (Intel Xeon).", "r²SCAN+U single point (25 atoms, 7×7×7 k-mesh, spin-polarised): 3.9 min on 16 vCPUs (Intel Xeon).", "Together these used 2.0 vCPU-hours."]}}